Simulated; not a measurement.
{"subject": "Diffusion of one Cu adatom on Ag(111) under 3% of biaxial tension", "series": ["Adatoms on Ag(111) under 3% of biaxial tension, in which the adatom changes", "Cu adatoms on Ag(111), under strain, in which the biaxial strain changes"], "substrate": "The cell has Ag₆₄ and one adatom, in 11.88 × 11.88 Å at 60°, and is 22.6 Å high. It was cut from the fcc crystal (a = 4.077 Å in r²SCAN+rVV10), with close-packed rows along x, and its lowest 32 atoms are held. The clean slab was relaxed in each semilocal method, also from one random shake, which found nothing lower by over 0.02 eV. No other reconstruction was tried, whatever the real face does.", "method": {"r²SCAN+rVV10": "Plane-wave PAW in the DFT code, with a cutoff of 450 eV (the middle of a smooth one), 3 × 3 k-points centred on Γ, Gaussian smearing of 0.15 eV extrapolated to zero, and a dipole correction. Sites and saddles were run without spin, unless a test of each found a lower magnetic state. Each site and saddle is converged to 0.03 eV/Å on DFT's own forces, and each saddle's DFT curvature along its path is negative or nearly zero, unless a doubt says otherwise. Forces had an SCF tolerance of 1e-6 eV an atom, which is looser than the default. Each energy had the default, and the program's search for lower electronic states.", "PBEsol": "Converged in the same way at its own lattice constant (-0.6%), with a cutoff of 420 eV. Its points began at r²SCAN+rVV10's, and it had no search of its own for other sites or paths.", "RPBE": "Converged in the same way at its own lattice constant (+3.3%), with a cutoff of 420 eV. Its points began at r²SCAN+rVV10's, and it had no search of its own for other sites or paths.", "search": "The learned potential PET-MAD-S v1.6.0, corrected to this case's 9 r²SCAN+rVV10 points, proposed the structures. From 6 unlike places it found 2 sites and traced 1 path between sites, and 4 exchanges with one surface atom, of which DFT followed the lowest if it came within about 0.6 eV of the hops. Every energy here is DFT's, but which sites a saddle joins, and the stability of each point in other directions, rest on that corrected potential. An exchange that DFT didn't follow can still end far below the adatom's lowest site.", "left_out": "The energies have no zero-point or thermal part, and no spin–orbit coupling. The cell is neutral, and the surface has no defects but those named."}, "known_errors": ["No measurement on a strained, capped, alloyed or partly covered metal was compared. Against 87 measured barriers on flat faces, mostly of metals, r²SCAN+rVV10's median error is 26% (0.08 eV), more often too high than too low, which misses our mark of 20%. Between cases that share an adatom or a substrate and differ by over 0.1 eV, it has the right order in 169 of 186 pairs, with a mean error of 47% of the mean difference. The measurements have errors too, and those of different laboratories sometimes differ severalfold. On the 67 that all three have, the median errors are 25% in r²SCAN+rVV10, 26% in PBEsol and 19% in RPBE.", "Against 26 measured adsorption energies of metal atoms, nearly all on metals, r²SCAN+rVV10's median error is 26% (0.53 eV; always guessing the measured median gives 15%), and it binds too strongly in 21. That misses our mark of 10%.", "A harder search from other starts, begun on another potential, was made for 24 random cases of this sort. It changed none of 31 barriers by over 0.03 eV, and 2 more had a value in only one of the searches. Rearranged structures are only met by chance, and it met one over 0.1 eV below the usual search's lowest in 1 of those cases. In one its lowest site was 1.6 eV (20%) higher.", "In 15 random cases on flat metals, two more layers with a finer k-mesh and more vacuum changed barriers by a mean of 0.01 eV (2% of their mean size) and at most 0.03 eV, and adsorption energies by a mean of 0.04 eV (1% or less of their mean size) and at most 0.14 eV. In 1 case the larger cell gave no barrier. In one more the two cells' lowest sites were unlike structures, 2.8 eV apart.", "In 11 random cases on flat metals, a wider cell changed barriers by a mean of 0.01 eV (3% of their mean size) and at most 0.07 eV, and adsorption energies by a mean of 0.04 eV (1% of their mean size) and at most 0.11 eV. In one more the two cells' lowest sites were unlike structures, 1.1 eV apart."], "meanings": "An adsorption energy is from the clean slab and the free atom, and is negative where the atom binds. A barrier for hopping is the highest saddle on the lowest route that was found from the adatom's lowest site to a copy of it, less that site's energy. A structure counts as rearranged, and not as a site, if an atom of the slab has left its place, or if the adatom lies over 2 Å below where it would touch the slab from above (by covalent radii).", "energies_eV": {"barrier for hopping, in the easiest direction": {"r²SCAN+rVV10": 0.08, "PBEsol": 0.088, "RPBE": 0.072}, "adsorption energy": {"r²SCAN+rVV10": -2.775, "PBEsol": -2.736, "RPBE": -1.982}}, "agreement_between_methods": ["The barrier for hopping spans 0.016 eV among these 3 methods, or 20% of their mean size.", "The adsorption energy spans 0.793 eV among these 3 methods, or 32% of their mean size.", "They agree on the sign of each energy that more than one of them gives."], "rates_per_second": {"about": "At 25, 100, 250 and 400 °C, for crossing one copy of that saddle from the site that its barrier counts from, by transition-state theory with no tunnelling or recrossing. Every method takes r²SCAN+rVV10's prefactors, which treat the adatom alone, on a held slab, as a quantum harmonic oscillator. The prefactors haven't been checked against measurements, and an error of 0.1 eV in a barrier changes a rate 49-fold at 25 °C and 5.6-fold at 400 °C.", "hopping, in the easiest direction": {"prefactor": "2.1e12, 2.1e12, 2.1e12, 2.1e12 (from vibrations of 3.0, 3.0 and 4.8 THz at the site, and 4.1 and 4.8 THz across the saddle)", "note": "The barrier is under 3 kT from 25 °C in RPBE, and from 100 °C in r²SCAN+rVV10 and PBEsol. The motion is then no longer by separate hops, and the rate is only a scale.", "r²SCAN+rVV10": "9.5e10, 1.8e11, 3.6e11, 5.4e11", "PBEsol": "6.9e10, 1.4e11, 3.0e11, 4.7e11", "RPBE": "1.3e11, 2.3e11, 4.3e11, 6.2e11", "fastest_over_slowest": "1.9, 1.6, 1.4, 1.3"}}, "routes_in_r²SCAN+rVV10": {"barrier for hopping, in the easiest direction": "Routes of this height span the whole plane. On the corrected potential one of them has 2 moves, of 1.7 and 1.7 Å, and advances by (-1.5, -2.6) Å."}, "sites_and_saddles_in_r²SCAN+rVV10": {"lowest site": {"place": "an fcc hollow (above no atom of the second layer)", "nearest_neighbours_A": "3 Ag at 2.52", "height_over_the_clean_slab's_outermost_atom_A": 1.8, "most_displaced_atom_of_the_slab": "Ag, by 0.07 Å", "adatom's_Bader_charge_e": 0.03, "adatom's_Hirshfeld_moment_muB": 0.0, "change_in_the_work_function_eV": -0.08, "atoms_around_the_adatom_A": "Cu 0.00 0.00 0.00; Ag 1.54 -0.89 -1.79; Ag -1.54 -0.89 -1.79; Ag 0.00 1.78 -1.79; Ag -2.96 1.71 -1.79; Ag 0.00 -3.42 -1.78; Ag 2.96 1.71 -1.79"}, "saddle of the hop": {"energy_over_the_lowest_site_eV": 0.08, "place": "a bridge", "nearest_neighbours_A": "2 Ag at 2.46, 1 Ag at 2.90, 1 Ag at 2.93", "height_over_the_clean_slab's_outermost_atom_A": 1.74, "most_displaced_atom_of_the_slab": "Ag, by 0.20 Å", "adatom's_Bader_charge_e": 0.03, "adatom's_Hirshfeld_moment_muB": 0.0, "change_in_the_work_function_eV": -0.07, "adatom's_rough_share_of_the_motion_along_the_path": 0.95, "atoms_around_the_adatom_A": "Cu 0.00 0.00 0.00; Ag 0.86 1.44 -1.80; Ag -0.82 -1.47 -1.79; Ag -2.08 1.20 -1.63; Ag 2.11 -1.22 -1.64; Ag -0.70 0.40 -4.02"}, "other site 1": {"energy_over_the_lowest_site_eV": 0.01, "place": "an hcp hollow (above an atom of the second layer)", "nearest_neighbours_A": "3 Ag at 2.52", "height_over_the_clean_slab's_outermost_atom_A": 1.81, "most_displaced_atom_of_the_slab": "Ag, by 0.07 Å", "adatom's_Bader_charge_e": 0.03, "adatom's_Hirshfeld_moment_muB": 0.0, "change_in_the_work_function_eV": -0.08, "atoms_around_the_adatom_A": "Cu 0.00 0.00 0.00; Ag 1.54 0.89 -1.79; Ag 0.00 -1.78 -1.79; Ag -1.54 0.89 -1.79; Ag 2.96 -1.71 -1.79; Ag 0.00 3.43 -1.79; Ag -2.97 -1.71 -1.79; Ag 0.00 0.00 -4.08"}}, "clean_surface": {"work_function_eV": {"r²SCAN+rVV10": 4.41, "PBEsol": 4.49, "RPBE": 4.13}, "top_layer's_d_band_centre_from_the_Fermi_level_eV": {"r²SCAN+rVV10": {"Ag": -4.35}}}, "free_atom": {"moment_muB": {"r²SCAN+rVV10": 1.0, "PBEsol": 1.0, "RPBE": 1.0}}, "run_times": ["r²SCAN+rVV10 relaxation of a bulk metal in the DFT code (1 atoms): 8 s on 8 vCPUs (AMD EPYC).", "r²SCAN+rVV10 relaxation of a clean slab (64 atoms): 330 s on 16 vCPUs (AMD EPYC).", "search for sites and paths on the learned potential PET-MAD-S v1.6.0 (65 atoms): 131 s on 8 vCPUs (Intel Xeon).", "r²SCAN+rVV10 single points that steer the search in the DFT code, 2 runs (65 atoms): 67 to 284 s each on 16 vCPUs (AMD EPYC 9755, Intel Xeon).", "search for sites and paths on the learned potential PET-MAD-S v1.6.0, corrected to the DFT points so far, 2 runs (65 atoms): 187 to 203 s each on 8 vCPUs (AMD EPYC, Intel Xeon).", "r²SCAN+rVV10 points that settle a minimum, and its search for lower states, in the DFT code, 2 runs (65 atoms): 359 to 372 s each on 16 vCPUs (AMD EPYC).", "r²SCAN+rVV10 points that settle a saddle, and its search for lower states, in the DFT code (65 atoms): 588 s on 16 vCPUs (AMD EPYC).", "r²SCAN+rVV10 single point of a clean slab, with the search for lower states, in the DFT code (64 atoms): 1,107 s on 16 vCPUs (Intel Xeon).", "r²SCAN+rVV10 states of a free atom in the DFT code (1 atoms): 31 s on 8 vCPUs (AMD EPYC).", "r²SCAN+rVV10 single points for the adatom's vibrations in the DFT code, 2 runs (65 atoms): 403 to 653 s each on 16 vCPUs (AMD EPYC 9755, Intel Xeon).", "PBEsol relaxation of a bulk metal in the DFT code (1 atoms): 8 s on 8 vCPUs (AMD EPYC).", "PBEsol relaxation of a clean slab, 2 runs (64 atoms): 21 to 232 s each on 16 vCPUs (AMD EPYC).", "PBEsol single point of a clean slab, with the search for lower states, in the DFT code (64 atoms): 393 s on 16 vCPUs (Intel Xeon).", "PBEsol states of a free atom in the DFT code (1 atoms): 11 s on 8 vCPUs (AMD EPYC).", "PBEsol points that settle a minimum, and its search for lower states, in the DFT code, 2 runs (65 atoms): 259 to 265 s each on 16 vCPUs (AMD EPYC).", "PBEsol points that settle a saddle, and its search for lower states, in the DFT code (65 atoms): 247 s on 16 vCPUs (AMD EPYC).", "RPBE relaxation of a bulk metal in the DFT code (1 atoms): 8 s on 8 vCPUs (AMD EPYC).", "RPBE relaxation of a clean slab, 2 runs (64 atoms): 19 to 637 s each on 16 vCPUs (AMD EPYC, Intel Xeon).", "RPBE single point of a clean slab, with the search for lower states, in the DFT code (64 atoms): 309 s on 16 vCPUs (Intel Xeon).", "RPBE states of a free atom in the DFT code (1 atoms): 11 s on 8 vCPUs (AMD EPYC).", "RPBE points that settle a minimum, and its search for lower states, in the DFT code, 2 runs (65 atoms): 433 to 822 s each on 16 vCPUs (Intel Xeon).", "RPBE points that settle a saddle, and its search for lower states, in the DFT code (65 atoms): 510 s on 16 vCPUs (Intel Xeon)."]}